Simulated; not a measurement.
{"formula": "SrSi2O5", "space_group": "Cmce", "property": "spin–orbit splittings at the band edges", "method": {"name": "r²SCAN with spin–orbit coupling", "program": "dft", "known_error": "In our tests on 11 semiconductors with no atom heavier than tellurium, r²SCAN's split-off energies were typically 5% under the measured ones (in Carrier and Wei, arXiv:cond-mat/0403409), while its gaps are usually too narrow, and its spin splittings have had only one test against measurement (Sakano et al., arXiv:1205.3005)."}, "notes": ["The bands, and so the gap, were made self-consistent with spin–orbit coupling, with no atom moved.", "The crystal has an inversion, which with time reversal keeps every level twofold, so no band's spins are split.", "The remaining notes are on the crystal's structure and ground state.", "The gap in r²SCAN is typically 20 to 30% too narrow, by our tests."], "caution": "The crystal's structure or ground state is in some doubt; see the notes after the results.", "structure": {"cell": {"a": 5.242, "b": 9.291, "c": 13.469}, "sites": [["Sr", "8f", 0, 0.1592, 0.0836], ["Si", "8f", 0, 0.0079, 0.6381], ["Si", "8f", 0, 0.1763, 0.8172], ["O", "8e", 0.25, 0.2516, 0.25], ["O", "8f", 0, 0.0143, 0.757], ["O", "8f", 0, 0.1627, 0.3977], ["O", "16g", 0.2455, 0.0923, 0.9065]], "relaxed_in": "r²SCAN", "starting_structure": "a measured one from the Crystallography Open Database"}, "values": {"r²SCAN_gap_without_the_coupling_eV": 5.19, "r²SCAN_gap_with_the_coupling_eV": 5.19, "valence_top_at": "Γ", "conduction_bottom_at": "Γ", "valence_spin_splitting_meV": 0, "valence_spin_splitting_coefficient_α_eV_Å": 0, "conduction_spin_splitting_meV": 0, "conduction_spin_splitting_coefficient_α_eV_Å": 0}, "ground_state": {"method": "r²SCAN", "program": "dft", "energy_above_hull_meV_per_atom": 117, "magnetic_order": "none"}, "notes_on_the_results": {"notes": ["Without the coupling, neither edge is a threefold level that lies clear of the other bands, so no split-off energy is given.", "The remaining notes are on the crystal's structure and ground state.", "Learned potentials relaxed some other structures of this formula and put them higher, and DFT didn't calculate them, so one may still be lower."]}, "run_times": {"this_property": ["r²SCAN+SOC single point with band energies (32 atoms, 30 k-points, with a search for the band edges): 3.6 min on 16 vCPUs (AMD EPYC)."]}}